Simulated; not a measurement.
{"formula": "ZnSnAs2", "space_group": "R3m", "property": "Mössbauer parameters", "of": {"nucleus": "119Sn"}, "method": {"name": "r²SCAN+rVV10", "program": "dft", "known_error": "In our tests its isomer shifts missed 27 measured ones by 0.12 mm/s on average, and its splittings were typically a quarter off, and too large for tin(II)."}, "notes": ["The parameters are for atoms at rest. Velocities are for the γ ray of 23.87 keV. The splitting has the sign of eQVzz, for the excited level's tabulated quadrupole moment Q of −132 mb (Stone, IAEA, INDC(NDS)-0833, 2021).", "The isomer shift is against CaSnO₃ or SnO₂, from the density at the nucleus by a straight line that is fitted to the measured shifts of 27 sites. How well it ranks similar crystals hasn't been tested.", "Spin–orbit coupling is left out, which can move the gradients at and beside Sn. In our tests it moved some heavy elements' by next to nothing, and Bi's in Bi₂Se₃ by over half."], "caution": "The crystal's structure or ground state is in some doubt; see the notes after the results.", "values": {"sites": {"Sn": {"isomer_shift_mm_per_s": 1.88, "quadrupole_splitting_mm_per_s": 0.86, "Vzz_1e21_V_per_m2": -10.3, "asymmetry": 0, "Vzz_axis": "along c (towards a neighbouring As)"}}}, "structure": {"cell": {"a": 4.136, "c": 20.218}, "sites": [["Zn", "3a", 0, 0, 0], ["Sn", "3a", 0, 0, 0.4817], ["As", "3a", 0, 0, 0.355], ["As", "3a", 0, 0, 0.873]], "relaxed_in": "r²SCAN+rVV10", "starting_structure": "a calculated one from the Alexandria database"}, "ground_state": {"method": "r²SCAN+rVV10", "program": "dft", "energy_above_hull_meV_per_atom": 41, "magnetic_order": "none"}, "notes_on_the_results": {"notes": ["By Löwdin's projections, Sn's valence shell holds 1.34 s and 2.23 p electrons, of which the p orbital along the axis of Vzz holds 0.77 electrons, and the two across it 0.73 each on average. These counts move charge from anions to cations, so they compare only between sites with like neighbours, and to about 0.03 electron. In our tests an imbalance of under 0.2 electron followed the gradient poorly. In a few test crystals an s electron was worth about +3.6 mm/s of shift, and a p electron −0.4.", "The remaining notes are on the crystal's structure and ground state.", "The crystal lies 41 meV per atom above another structure of this formula, a measured one (COD 2310651) in space group I-42d.", "The ground state's bands, in r²SCAN+rVV10, touch or overlap only slightly, and that functional can close a real gap."]}, "run_times": {"this_property": ["r²SCAN+rVV10 single point with electric field gradients, 2 runs (4 atoms): 15 s (4,000 k-points) and 35 s (10,976 k-points) on 16 vCPUs (AMD EPYC).", "r²SCAN+rVV10 single point (4 atoms, 2,048 k-points): 39 s on 4 vCPUs (AMD EPYC).", "Together these used 16 vCPU-minutes."]}}